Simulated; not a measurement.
{"formula": "RbMnUTe5", "space_group": "Pmma", "property": "magnetic ground state among collinear orders", "method": {"name": "r²SCAN+rVV10", "program": "dft", "known_error": "On compounds of Ce, Yb and the actinides in our tests, it told rightly whether a magnet has a net moment or is an antiferromagnet in 29 of 41, and gave moments to 30 of 43 that have no magnetic order. Its competing phases and elements may have used any of our builds. Put on one zero, their energies agreed within 0.13 meV per atom in nine of ten, but about one magnetic run in fifty ended in another state."}, "notes": ["The moments are spins alone, and a site's is that within a sphere whose radius is about 0.4 of its atom's shortest bond.", "A label such as Te1 counts that element's sites, in the structure's order.", "The values with spin–orbit coupling rest on a further run, with no atom moved and the spins started along c. All the others leave it out. A small change in an actinide's spin doesn't show that the coupling matters little.", "A partly filled 5f shell has several states in r²SCAN, and a calculation can end in one that is up to 0.1 eV per atom above the lowest, with another gap and another ranking of the magnetic orders. In our tests, r²SCAN's volumes for metals with moments on uranium ran from 4% too small to 7% too large.", "The moments on uranium are the spins alone, without the orbital moment, which opposes the spin and is usually as large or larger. The real moments on uranium, and their order, may be quite different, and in many such metals they vanish.", "Plain r²SCAN's moments in the antiferromagnetic metals that we tested were about right where the measured ones are large, but 1 to 2 μB too high where those are about 2 μB or less. Plain r²SCAN also gives moments, small or large, to many metals that have no magnetic order.", "DFT can miss strong correlation in the 5f bands of uranium, so the real states at the Fermi level may be quite different."], "caution": "Some of these results are doubtful; see the notes after them.", "structure": {"cell": {"a": 6.1, "b": 8.116, "c": 10.478}, "sites": [["Rb", "2e", 0.25, 0, 0.2187], ["Mn", "2b", 0, 0.5, 0], ["U", "2f", 0.25, 0.5, 0.6769], ["Te", "2f", 0.25, 0.5, 0.2271], ["Te", "4h", 0, 0.2457, 0.5], ["Te", "4k", 0.25, 0.2514, 0.8964]], "relaxed_in": "r²SCAN+rVV10", "starting_structure": "a calculated one, made by putting other elements into a structure from the Materials Project or the Crystallography Open Database and relaxing it with the learned potential PET-OMat"}, "values": {"magnetic_order": "antiferromagnetic", "kind_of_order_is_decided_in_this_method": false, "net_moment_μB_per_formula_unit": 0.0, "site_moments_μB": {"Mn": [3.85, -3.85], "U": [2.19, -2.19], "Te1": [0.15, -0.15], "Te2": [0.09, -0.09], "Te3": [0.11, -0.11]}, "with_spin_orbit": {"sizes_of_spin_moments_μB": {"Mn": 3.88, "U": 1.99}}, "without_it_on_the_same_k_points": {"sizes_of_spin_moments_μB": {"Mn": 3.86, "U": 2.2}}, "list_of_orders": [{"order": "the ground state's order (spins opposed in none of the Mn–Mn pairs at 3.03 Å, none of the U–U pairs at 4.82 Å, none of the Mn–U pairs at 5.66 Å and all of the Mn–Mn pairs at 8.16 Å)", "energy_meV_per_magnetic_atom": -2.3}, {"order": "spins opposed in none of the Mn–Mn pairs at 3.03 Å, all of the U–U pairs at 4.82 Å, none of the Mn–U pairs at 5.66 Å and all of the Mn–Mn pairs at 8.16 Å", "energy_meV_per_magnetic_atom": -1.5}, {"order": "parallel spins", "energy_meV_per_magnetic_atom": 0}, {"order": "Mn opposed to U (spins opposed in none of the Mn–Mn pairs at 3.03 Å, none of the U–U pairs at 4.82 Å, all of the Mn–U pairs at 5.66 Å and none of the Mn–Mn pairs at 8.16 Å)", "energy_meV_per_magnetic_atom": 71}]}, "ground_state": {"method": "r²SCAN+rVV10", "program": "dft", "energy_above_hull_meV_per_atom": 46}, "notes_on_the_results": {"notes": ["By their coarse meshes of k-points, the list's energies can be several meV off.", "The magnetic order is undecided, since the lowest states are too close to rank with confidence. One of them has a net moment of 5.6 μB per formula unit, and the values are for another. Spins are parallel out to 7.43 Å, and opposed in all of the Mn–Mn pairs at 8.12 Å and in all of the U–U pairs at 8.12 Å. The spins form alternating (010) layers, 8.1 Å apart. The pairs that Te bridges at over 140° are Mn–Te–U at 5.69 Å (141°), all parallel; and U–Te–U at 6.10 Å (143°), all parallel.", "This is the lowest state found from 17 collinear starts. The list's distances and energies, per Mn or U atom, are from rougher runs with fewer k-points, on the structure relaxed from parallel spins. With the two compared states relaxed and with the full k-points, this state lies 1.8 meV per Mn or U atom below parallel spins. The list leaves out further states, from +3.5 up."]}}